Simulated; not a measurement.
{"formula": "K2HgSnI4", "space_group": "C2/m", "property": "band gap", "method": {"name": "HSE06, without phonons or spin–orbit coupling, but for the values that name the coupling", "program": "dft", "known_error": "In our tests on 150 semiconductors to which it gave 1 to 4 eV, HSE06 missed the measured gap by 0.3 eV on average, and was up to about 1 eV too narrow in ionic ones."}, "notes": ["HSE06's band edges were sought on its k-mesh, at points where the ground state's bands lie at or near their edges, and where its own levels pointed to a narrower gap. So a place that symmetry doesn't fix is usually taken from those bands, and is only rough.", "The change that spin–orbit coupling makes to the gap is from HSE06 made self-consistent with it.", "If this is a halide perovskite, its gap with the coupling is far too narrow: in our tests by 0.5 eV with germanium, and in static cubic cells by 1.1 to 2.1 with tin and 1.5 with lead.", "Coordinates of k are in the reciprocal axes of the conventional cell."], "values": {"band_gap_eV": 2.6, "gap_type": "indirect", "valence_top_at": "near k = (0, 0.27, 0.48)", "conduction_bottom_at": "zone-boundary point k = (1, 0, 0)", "least_direct_gap_eV": 2.74, "least_direct_gap_at": "zone-boundary point k = (1, 0, 0)", "band_gap_with_spin_orbit_eV": 2.45, "least_direct_gap_with_spin_orbit_eV": 2.53}, "structure": {"cell": {"a": 14.613, "b": 4.741, "c": 9.698, "beta": 109.48}, "sites": [["K", "4i", 0.3043, 0, 0.7935], ["Hg", "2a", 0, 0, 0], ["Sn", "2d", 0, 0.5, 0.5], ["I", "4i", 0.1249, 0, 0.4271], ["I", "4i", 0.36, 0, 0.1745]], "relaxed_in": "r²SCAN+rVV10", "starting_structure": "a calculated one from the Alexandria database"}, "ground_state": {"method": "r²SCAN+rVV10", "program": "dft", "energy_above_hull_meV_per_atom": 66, "band_gap_eV": 2.21, "band_gap_with_spin_orbit_eV": 2.07, "magnetic_order": "none"}, "run_times": {"this_property": ["HSE06 single point with band energies, 2 runs (8 atoms): 23 s (16 k-points, bands at 2 k-points) and 24 s (36 k-points, bands at 4 k-points) on 16 vCPUs (Intel Xeon).", "HSE06+SOC single point with band energies (8 atoms, 16 k-points, bands at 2 k-points): 41 s on 16 vCPUs (AMD EPYC).", "Together these used 23 vCPU-minutes."]}}